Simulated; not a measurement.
{"formula": "CoNiB2", "space_group": "Amm2", "property": "magnetic ground state among collinear orders", "method": {"name": "r²SCAN", "program": "dft", "known_error": "On metals of V to Ni other than oxides and halides in our tests, it told rightly whether a magnet has a net moment or is an antiferromagnet in 82 of 96, made strong magnets' net moments 14% too large on average, and gave moments to 13 of 22 that have no magnetic order. Its competing phases and elements may have used any of our builds. Put on one zero, their energies agreed within 0.13 meV per atom in nine of ten, but about one magnetic run in fifty ended in another state."}, "notes": ["The moments are spins alone, and a site's is that within a sphere whose radius is about 0.4 of its atom's shortest bond.", "r²SCAN puts the magnetic metals Cr, Fe and Co too low in energy beside many of their compounds, so one that has been made can seem unstable, most of all where that element is among its competing phases.", "Plain r²SCAN's moments in the antiferromagnetic metals that we tested were about right where the measured ones are large, but 1 to 2 μB too high where those are about 2 μB or less. Plain r²SCAN also gives moments, small or large, to many metals that have no magnetic order."], "caution": "Some of these results are doubtful; see the notes after them.", "structure": {"cell": {"a": 2.976, "b": 2.909, "c": 7.207}, "sites": [["Co", "2a", 0, 0, 0], ["Ni", "2b", 0.5, 0, 0.2866], ["B", "2a", 0, 0, 0.7109], ["B", "2b", 0.5, 0, 0.5708]], "relaxed_in": "r²SCAN", "starting_structure": "a calculated one from the Open Quantum Materials Database"}, "values": {"magnetic_order": "antiferromagnetic", "kind_of_order_is_decided_in_this_method": true, "net_moment_μB_per_formula_unit": 0.0, "site_moments_μB": {"Co": [0.65, -0.65]}, "list_of_orders": [{"order": "the ground state's order (spins opposed in none of the Co–Co pairs at 2.90 Å and all at 2.97 Å)", "energy_meV_per_magnetic_atom": -18.6}, {"order": "spins opposed in all of the Co–Co pairs at 2.90 Å and all at 2.97 Å", "energy_meV_per_magnetic_atom": -3.9}, {"order": "spins opposed in all of the Co–Co pairs at 2.90 Å and none at 2.97 Å (0.5 μB on Co)", "energy_meV_per_magnetic_atom": -2.2}, {"order": "no moments", "energy_meV_per_magnetic_atom": 0}]}, "ground_state": {"method": "r²SCAN", "program": "dft", "energy_above_hull_meV_per_atom": 18}, "notes_on_the_results": {"notes": ["By their coarse meshes of k-points, the list's energies can be several meV off.", "Spins are parallel out to 2.91 Å, and opposed in all of the Co–Co pairs at 2.98 Å and in all at 3.89 Å. The spins form alternating (102) layers, 2.3 Å apart.", "This is the lowest state found from eight collinear starts. The list's distances and energies, per Co, are from rougher runs with fewer k-points, on the structure relaxed from parallel spins. With the two compared states relaxed and with the full k-points, this state lies 22 meV per Co below the state without moments."]}}